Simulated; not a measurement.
{"formula": "In2GaNpCl6", "space_group": "R3", "property": "electric field gradients and quadrupole couplings", "method": {"name": "r²SCAN+U (U = 1 eV on Np)", "program": "dft", "known_error": "In our tests on 74 crystals, none a known magnet or with a U, 83 quadrupole couplings lay typically 10% from the measured ones, but small ones can be far off, and in four salts with nearly degenerate d orbitals Fe's Mössbauer splittings were mostly 1.6 to 3 times too large."}, "notes": ["The gradients are for atoms at rest. Vzz is the tensor's principal value of largest size. A coupling is the size of eQVzz/h, for the isotope's tabulated quadrupole moment Q (Stone, IAEA, INDC(NDS)-0833, 2021). A site's number counts its element's sites in the structure's order.", "Spin–orbit coupling is left out, which can move the gradients at and beside In and Np. In our tests it moved some heavy elements' by next to nothing, and Bi's in Bi₂Se₃ by over half.", "The gradients are those of the magnetic state, whose order, uneven filling of the orbitals or slight distortion can give a site a gradient or an asymmetry that the structure's symmetry forbids. Where it makes a site's atoms differ, the largest is given. An NQR line leaves out the hyperfine field of that order, which would split it.", "The remaining notes are on the crystal's structure and ground state.", "The ground state's moments on neptunium are the spins alone, without the orbital moments that spin–orbit coupling brings. The real moments on neptunium, and their order, may be quite different, or they may vanish.", "With spin–orbit coupling a gap in r²SCAN+U is usually too narrow, so it needn't be nearer the real one than the gap without.", "r²SCAN+U can choose the wrong magnetic order, or give one to a crystal that really has none."], "caution": "The crystal's structure or ground state is in some doubt; see the notes after the results.", "structure": {"cell": {"a": 7.864, "c": 18.312}, "sites": [["In", "3a", 0, 0, 0], ["In", "3a", 0, 0, 0.4926], ["Ga", "3a", 0, 0, 0.2243], ["Np", "3a", 0, 0, 0.7152], ["Cl", "9b", -0.0052, 0.4162, 0.4549], ["Cl", "9b", 0.0839, 0.6916, 0.2807]], "relaxed_in": "r²SCAN+U (U = 1 eV on Np)", "starting_structure": "a calculated one from the Alexandria database"}, "values": {"sites": {"In1": {"Vzz_1e21_V_per_m2": 0.58, "asymmetry": 0.0, "isotope": "115In", "quadrupole_coupling_size_MHz": 10.9, "highest_NQR_line_MHz": 1.81}, "In2": {"Vzz_1e21_V_per_m2": -3.4, "asymmetry": 0.0, "isotope": "115In", "quadrupole_coupling_size_MHz": 63.5, "highest_NQR_line_MHz": 10.6}, "Ga": {"Vzz_1e21_V_per_m2": 0.87, "asymmetry": 0.0, "isotope": "69Ga", "quadrupole_coupling_size_MHz": 3.58, "highest_NQR_line_MHz": 1.79}, "Np": {"Vzz_1e21_V_per_m2": null}, "Cl1": {"Vzz_1e21_V_per_m2": 3.43, "asymmetry": 0.48, "Vzz_axis": "at 15° to its shortest bond (to Np)", "isotope": "35Cl", "quadrupole_coupling_size_MHz": 6.78, "highest_NQR_line_MHz": 3.52}, "Cl2": {"Vzz_1e21_V_per_m2": -2.83, "asymmetry": 0.63, "Vzz_axis": "at 76° to its shortest bond (to Np)", "isotope": "35Cl", "quadrupole_coupling_size_MHz": 5.6, "highest_NQR_line_MHz": 2.98}}}, "ground_state": {"method": "r²SCAN+U", "program": "dft", "energy_above_hull_meV_per_atom": 100, "magnetic_order": "ferromagnetic", "kind_of_order_is_decided_in_this_method": false}, "notes_on_the_results": {"notes": ["In 10²¹ V/m², Vzz comes out as −2.42 (asymmetry 0.00) at Np. That isn't given as a value, since the f shell may be partly filled, and this calculation can't be relied on for which of its orbitals are filled.", "By Löwdin's projections, Cl1's p orbital along the axis of Vzz holds 1.75 electrons, and the two across it 1.84 each on average; Cl2's p orbital along the axis of Vzz holds 1.85 electrons, and the two across it 1.78 each on average. These counts move charge from anions to cations, so they compare only between sites with like neighbours, and to about 0.03 electron. In our tests an imbalance of under 0.2 electron followed the gradient poorly.", "The remaining notes are on the crystal's structure and ground state.", "The magnetic order is undecided, since the lowest states are too close to rank with confidence. The spins lie 7.6 Å or more apart and hardly couple, so they would be paramagnetic at all but the lowest temperatures.", "The electrons with a U may settle in several states, and this is the lowest that a search found in this cell."]}, "run_times": {"this_property": ["r²SCAN+U single point with electric field gradients (10 atoms, 128 k-points, spin-polarised): 27 s on 16 vCPUs (Intel Xeon).", "r²SCAN+U single point (10 atoms, 128 k-points, spin-polarised): 40 s on 16 vCPUs (Intel Xeon).", "Together these used 18 vCPU-minutes."]}}